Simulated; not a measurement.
{"series": "Interstitials at the Frank partial of vacancy type (Ga core) in GaAs", "what_changes": "the defect", "about": "These values are gathered from the members' own records, and the series may have further members that aren't given here. A pair of members is compared in the methods that have both. The methods disagree on it if two put it in opposite orders, each by more than any stated margin, and it's otherwise too close to tell if one is within that margin. Signs are counted likewise. A percentage is null where the mean size is within the margin. Agreement between methods doesn't show that they're right.", "quantities": [{"quantity": "the binding energy at the best place found, with the Fermi level at mid-gap unless a note says otherwise, in eV (positive for attraction)", "methods_and_checks": ["Plane-wave PAW DFT, on periodic arrays of dislocations 1 to 4 nm apart. r²SCAN relaxed the structures, and the other methods are single points. This kind of calculation missed its small check against measurements. In Si, r²SCAN binds neutral O 44% and neutral B 90% more strongly than measured, and neutral Au 53% more weakly, though measurements average over sites. A weaker check of sites, mostly against images of nitride alloys, passed with 9 of 10: in eight cases in GaN, AlN and diamond (four from one experiment) r²SCAN puts the solute on the observed side of the core, as its size alone would, and in GaN it picks the dislocation that gathers more Al, but not the one that gathers more Mg. Binding energies in other hosts, and the charge levels, are unchecked."], "members": [{"member": "H", "note": "Its charge is +1 at the core and +1 in the perfect crystal. Its record lists doubts.", "r²SCAN": 1.33, "HSE06": 1.32, "dielectric-dependent r²SCAN hybrid": 1.36}, {"member": "Li", "note": "Its charge is +1 at the core and +1 in the perfect crystal. Its record lists doubts.", "r²SCAN": 0.54, "HSE06": 0.51, "dielectric-dependent r²SCAN hybrid": 0.53}, {"member": "Be", "note": "Its charge is 0 at the core and +2 in the perfect crystal.", "r²SCAN": 1.12, "HSE06": 1.04, "dielectric-dependent r²SCAN hybrid": 1.15}, {"member": "O", "r²SCAN": 1.44, "HSE06": 1.4, "dielectric-dependent r²SCAN hybrid": 1.5}, {"member": "F", "note": "Its charge is +1 at the core and −1 in the perfect crystal. Its record lists doubts.", "r²SCAN": 1.38, "HSE06": 1.47, "dielectric-dependent r²SCAN hybrid": 1.45}, {"member": "Ni", "note": "Its charge is +1 at the core and 0 in the perfect crystal. Its record lists doubts.", "r²SCAN": 0.8, "HSE06": 0.9, "dielectric-dependent r²SCAN hybrid": 0.83}, {"member": "Cu", "note": "Its charge is +1 at the core and +1 in the perfect crystal. Its record lists doubts.", "r²SCAN": 0.72, "HSE06": 0.62, "dielectric-dependent r²SCAN hybrid": 0.69}, {"member": "Zn", "note": "Its charge is 0 at the core and +2 in the perfect crystal.", "r²SCAN": 1.48, "HSE06": 1.56, "dielectric-dependent r²SCAN hybrid": 1.48}], "agreement": {"margin": 0.03, "all methods": {"on_each_member's_sign": {"agree": 8, "disagree": 0}, "on_each_pair's_order": {"agree": 25, "disagree": 1, "too_close_to_tell": 2}}, "HSE06 against r²SCAN": {"on_each_member's_sign": {"agree": 8, "disagree": 0}, "on_each_pair's_order": {"agree": 27, "disagree": 1}, "mean_difference": 0.00125, "mean_absolute_difference_as_percent_of_the_mean_size": 6.0, "mean_absolute_difference_in_changes_between_members_as_percent_of_their_mean_size": 21.7}, "dielectric-dependent r²SCAN hybrid against r²SCAN": {"on_each_member's_sign": {"agree": 8, "disagree": 0}, "on_each_pair's_order": {"agree": 26, "disagree": 0, "too_close_to_tell": 2}, "mean_difference": 0.0225, "mean_absolute_difference_as_percent_of_the_mean_size": 3.0, "mean_absolute_difference_in_changes_between_members_as_percent_of_their_mean_size": 9.4}}}]}